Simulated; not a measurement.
{"formula": "Sr3MgGeN4", "space_group": "Pnna", "property": "infrared spectrum", "method": {"name": "r²SCAN, from the harmonic vibrations at Γ and the Born charges", "program": "dft", "known_error": "In our tests of r²SCAN on 200 measured infrared and Raman lines of 41 crystals, half of the frequencies were within 1.6% and nine in ten within 7%, soft ones worst, but no intensity was compared with a measurement."}, "notes": ["By symmetry, the optical modes are 12Ag + 13B1g + 15B2g + 14B3g, seen in Raman spectra alone; 12B1u + 14B2u + 13B3u, seen in infrared spectra alone; and 12Au, seen in neither.", "Only a few kinds of bond are examined in naming a mode's motion, so it may also stretch others.", "The lines are at their harmonic, transverse frequencies. Stability away from Γ wasn't calculated. Intensities are areas, averaged over directions and for a mole of the formula as it's written. A relative one has the largest as 100, and is null where symmetry forbids the line. Brackets give the direction of the field that is absorbed. Only the main shares of the kinetic energy are given.", "The remaining notes are on the crystal's structure and ground state.", "The gap in r²SCAN is typically 20 to 30% too narrow, by our tests."], "structure": {"cell": {"a": 5.94, "b": 10.328, "c": 9.613}, "sites": [["Sr", "4c", 0.25, 0, 0.0925], ["Sr", "8e", 0.1127, 0.1532, 0.4094], ["Mg", "4d", 0.6576, 0.25, 0.25], ["Ge", "4c", 0.25, 0, 0.7681], ["N", "8e", 0.0152, 0.0839, 0.6641], ["N", "8e", 0.1175, 0.6364, 0.6284]], "relaxed_in": "r²SCAN", "starting_structure": "a measured one from the Crystallography Open Database"}, "values": {"infrared_active_lines": 39, "strongest_line_cm-1": 495, "its_intensity_km_per_mol": 1684, "total_intensity_km_per_mol": 8052, "highest_polar_longitudinal_frequency_cm-1": 665, "lines": [{"frequency_cm-1": 39, "symmetry": "B2g", "relative_intensity": null, "raman_active": true, "kinetic_energy": "Sr 74%"}, {"frequency_cm-1": 63, "symmetry": "B2u (∥ b)", "relative_intensity": 2, "raman_active": false, "kinetic_energy": "Sr 66%, Ge 20%"}, {"frequency_cm-1": 65, "symmetry": "Au", "relative_intensity": null, "raman_active": false, "kinetic_energy": "Sr 75%, Ge 17%"}, {"frequency_cm-1": 76, "symmetry": "B3u (∥ a)", "relative_intensity": 0, "raman_active": false, "kinetic_energy": "Sr 97%"}, {"frequency_cm-1": 81, "symmetry": "B2u (∥ b)", "relative_intensity": 0, "raman_active": false, "kinetic_energy": "Sr 79%, N 18%"}, {"frequency_cm-1": 87, "symmetry": "B3g", "relative_intensity": null, "raman_active": true, "kinetic_energy": "Sr 91%"}, {"frequency_cm-1": 95, "symmetry": "B3g", "relative_intensity": null, "raman_active": true, "kinetic_energy": "Sr 73%"}, {"frequency_cm-1": 97, "symmetry": "B2g", "relative_intensity": null, "raman_active": true, "kinetic_energy": "Sr 75%"}, {"frequency_cm-1": 100, "symmetry": "Ag", "relative_intensity": null, "raman_active": true, "kinetic_energy": "Sr 86%"}, {"frequency_cm-1": 102, "symmetry": "B2g", "relative_intensity": null, "raman_active": true, "kinetic_energy": "Sr 80%"}, {"frequency_cm-1": 103, "symmetry": "B1g", "relative_intensity": null, "raman_active": true, "kinetic_energy": "Sr 90%"}, {"frequency_cm-1": 105, "symmetry": "Ag", "relative_intensity": null, "raman_active": true, "kinetic_energy": "Sr 92%"}, {"frequency_cm-1": 105, "symmetry": "B2u (∥ b)", "relative_intensity": 0, "raman_active": false, "kinetic_energy": "Sr 95%"}, {"frequency_cm-1": 109, "symmetry": "B1u (∥ c)", "relative_intensity": 1, "raman_active": false, "kinetic_energy": "Sr 99%"}, {"frequency_cm-1": 114, "symmetry": "B3u (∥ a)", "relative_intensity": 0, "raman_active": false, "kinetic_energy": "Sr 97%"}, {"frequency_cm-1": 116, "symmetry": "B3g", "relative_intensity": null, "raman_active": true, "kinetic_energy": "Sr 82%"}, {"frequency_cm-1": 118, "symmetry": "B3u (∥ a)", "relative_intensity": 3, "raman_active": false, "kinetic_energy": "Sr 94%"}, {"frequency_cm-1": 124, "symmetry": "B1g", "relative_intensity": null, "raman_active": true, "kinetic_energy": "Sr 95%"}, {"frequency_cm-1": 128, "symmetry": "Au", "relative_intensity": null, "raman_active": false, "kinetic_energy": "Sr 98%"}, {"frequency_cm-1": 135, "symmetry": "B1u (∥ c)", "relative_intensity": 3, "raman_active": false, "kinetic_energy": "Sr 87%"}, {"frequency_cm-1": 135, "symmetry": "B2u (∥ b)", "relative_intensity": 5, "raman_active": false, "kinetic_energy": "Sr 72%"}, {"frequency_cm-1": 140, "symmetry": "B2g", "relative_intensity": null, "raman_active": true, "kinetic_energy": "Sr 62%, Ge 24%"}, {"frequency_cm-1": 141, "symmetry": "B3g", "relative_intensity": null, "raman_active": true, "kinetic_energy": "Sr 87%"}, {"frequency_cm-1": 141, "symmetry": "B2u (∥ b)", "relative_intensity": 6, "raman_active": false, "kinetic_energy": "Sr 59%, Ge 24%"}, {"frequency_cm-1": 146, "symmetry": "B1g", "relative_intensity": null, "raman_active": true, "kinetic_energy": "Sr 83%"}, {"frequency_cm-1": 155, "symmetry": "Ag", "relative_intensity": null, "raman_active": true, "kinetic_energy": "Sr 75%, Ge 21%"}, {"frequency_cm-1": 155, "symmetry": "B2g", "relative_intensity": null, "raman_active": true, "kinetic_energy": "Sr 66%, Ge 22%"}, {"frequency_cm-1": 157, "symmetry": "B3u (∥ a)", "relative_intensity": 0, "raman_active": false, "kinetic_energy": "Sr 96%"}, {"frequency_cm-1": 160, "symmetry": "Au", "relative_intensity": null, "raman_active": false, "kinetic_energy": "Sr 93%"}, {"frequency_cm-1": 162, "symmetry": "B1g", "relative_intensity": null, "raman_active": true, "kinetic_energy": "Sr 83%"}, {"frequency_cm-1": 167, "symmetry": "Au", "relative_intensity": null, "raman_active": false, "kinetic_energy": "Sr 94%"}, {"frequency_cm-1": 168, "symmetry": "B1u (∥ c)", "relative_intensity": 18, "raman_active": false, "kinetic_energy": "Sr 63%, Ge 21%"}, {"frequency_cm-1": 169, "symmetry": "Ag", "relative_intensity": null, "raman_active": true, "kinetic_energy": "Sr 93%"}, {"frequency_cm-1": 170, "symmetry": "B2g", "relative_intensity": null, "raman_active": true, "kinetic_energy": "Sr 85%"}, {"frequency_cm-1": 172, "symmetry": "B3g", "relative_intensity": null, "raman_active": true, "kinetic_energy": "Sr 92%"}, {"frequency_cm-1": 177, "symmetry": "B1u (∥ c)", "relative_intensity": 17, "raman_active": false, "kinetic_energy": "Sr 77%"}, {"frequency_cm-1": 178, "symmetry": "B2u (∥ b)", "relative_intensity": 2, "raman_active": false, "kinetic_energy": "N 39%, Sr 29%, Ge 25%"}, {"frequency_cm-1": 179, "symmetry": "Au", "relative_intensity": null, "raman_active": false, "kinetic_energy": "Ge 42%, N 33%, Sr 25%"}, {"frequency_cm-1": 183, "symmetry": "B3u (∥ a)", "relative_intensity": 26, "raman_active": false, "kinetic_energy": "N 34%, Sr 33%, Ge 29%"}, {"frequency_cm-1": 192, "symmetry": "B1g", "relative_intensity": null, "raman_active": true, "kinetic_energy": "Sr 39%, Ge 31%, N 17%"}, {"frequency_cm-1": 197, "symmetry": "Ag", "relative_intensity": null, "raman_active": true, "kinetic_energy": "Sr 44%, Ge 31%, N 22%"}, {"frequency_cm-1": 200, "symmetry": "B2g", "relative_intensity": null, "raman_active": true, "kinetic_energy": "N 52%, Sr 27%"}, {"frequency_cm-1": 203, "symmetry": "B3g", "relative_intensity": null, "raman_active": true, "kinetic_energy": "Sr 53%, N 22%, Ge 22%"}, {"frequency_cm-1": 213, "symmetry": "B2u (∥ b)", "relative_intensity": 0, "raman_active": false, "kinetic_energy": "N 83%"}, {"frequency_cm-1": 221, "symmetry": "B2g", "relative_intensity": null, "raman_active": true, "kinetic_energy": "N 72%, Sr 16%"}, {"frequency_cm-1": 229, "symmetry": "B3g", "relative_intensity": null, "raman_active": true, "kinetic_energy": "Ge 68%, N 19%"}, {"frequency_cm-1": 232, "symmetry": "B3u (∥ a)", "relative_intensity": 0, "raman_active": false, "kinetic_energy": "Ge 72%, N 15%"}, {"frequency_cm-1": 238, "symmetry": "B2u (∥ b)", "relative_intensity": 2, "raman_active": false, "kinetic_energy": "Mg 29%, N 26%, Sr 24%"}, {"frequency_cm-1": 242, "symmetry": "B3u (∥ a)", "relative_intensity": 3, "raman_active": false, "kinetic_energy": "N 83%"}, {"frequency_cm-1": 245, "symmetry": "B2g", "relative_intensity": null, "raman_active": true, "kinetic_energy": "Mg 41%, N 32%, Ge 16%"}, {"frequency_cm-1": 253, "symmetry": "Ag", "relative_intensity": null, "raman_active": true, "kinetic_energy": "Mg 45%, N 39%"}, {"frequency_cm-1": 255, "symmetry": "B1u (∥ c)", "relative_intensity": 3, "raman_active": false, "kinetic_energy": "Mg 62%, Ge 23%"}, {"frequency_cm-1": 264, "symmetry": "B1g", "relative_intensity": null, "raman_active": true, "kinetic_energy": "Mg 68%, Ge 18%"}, {"frequency_cm-1": 266, "symmetry": "B3g", "relative_intensity": null, "raman_active": true, "kinetic_energy": "N 52%, Mg 29%"}, {"frequency_cm-1": 266, "symmetry": "Au", "relative_intensity": null, "raman_active": false, "kinetic_energy": "Mg 52%, N 36%"}, {"frequency_cm-1": 280, "symmetry": "B3u (∥ a)", "relative_intensity": 8, "raman_active": false, "kinetic_energy": "Mg 52%, Ge 27%, N 18%"}, {"frequency_cm-1": 297, "symmetry": "B3g", "relative_intensity": null, "raman_active": true, "kinetic_energy": "N 54%, Mg 27%, Ge 16%"}, {"frequency_cm-1": 304, "symmetry": "B1g", "relative_intensity": null, "raman_active": true, "kinetic_energy": "N 92%"}, {"frequency_cm-1": 327, "symmetry": "Ag", "relative_intensity": null, "raman_active": true, "kinetic_energy": "N 96%"}, {"frequency_cm-1": 332, "symmetry": "B1u (∥ c)", "relative_intensity": 0, "raman_active": false, "kinetic_energy": "N 74%, Mg 21%"}, {"frequency_cm-1": 337, "symmetry": "B2u (∥ b)", "relative_intensity": 3, "raman_active": false, "kinetic_energy": "N 47%, Mg 31%, Ge 22%"}, {"frequency_cm-1": 343, "symmetry": "B2g", "relative_intensity": null, "raman_active": true, "kinetic_energy": "N 50%, Mg 31%, Ge 16%"}, {"frequency_cm-1": 344, "symmetry": "B3g", "relative_intensity": null, "raman_active": true, "kinetic_energy": "N 81%"}, {"frequency_cm-1": 345, "symmetry": "Au", "relative_intensity": null, "raman_active": false, "kinetic_energy": "N 55%, Ge 23%, Mg 19%"}, {"frequency_cm-1": 349, "symmetry": "B1g", "relative_intensity": null, "raman_active": true, "kinetic_energy": "N 84%"}, {"frequency_cm-1": 353, "symmetry": "B3u (∥ a)", "relative_intensity": 8, "raman_active": false, "kinetic_energy": "N 84%"}, {"frequency_cm-1": 358, "symmetry": "B1g", "relative_intensity": null, "raman_active": true, "kinetic_energy": "N 57%, Mg 43%"}, {"frequency_cm-1": 362, "symmetry": "Ag", "relative_intensity": null, "raman_active": true, "kinetic_energy": "N 54%, Mg 35%"}, {"frequency_cm-1": 363, "symmetry": "B1u (∥ c)", "relative_intensity": 11, "raman_active": false, "kinetic_energy": "N 66%, Mg 24%"}, {"frequency_cm-1": 369, "symmetry": "B1u (∥ c)", "relative_intensity": 8, "raman_active": false, "kinetic_energy": "N 75%, Mg 19%"}, {"frequency_cm-1": 389, "symmetry": "Au", "relative_intensity": null, "raman_active": false, "kinetic_energy": "N 91%"}, {"frequency_cm-1": 423, "symmetry": "B2g", "relative_intensity": null, "raman_active": true, "kinetic_energy": "N 34%, Mg 34%, Ge 32%"}, {"frequency_cm-1": 426, "symmetry": "B2u (∥ b)", "relative_intensity": 0, "raman_active": false, "kinetic_energy": "N 41%, Mg 38%, Ge 20%"}, {"frequency_cm-1": 434, "symmetry": "B2u (∥ b)", "relative_intensity": 47, "raman_active": false, "kinetic_energy": "N 74%, Ge 19%"}, {"frequency_cm-1": 440, "symmetry": "B2g", "relative_intensity": null, "raman_active": true, "kinetic_energy": "N 81%"}, {"frequency_cm-1": 441, "symmetry": "B1u (∥ c)", "relative_intensity": 16, "raman_active": false, "kinetic_energy": "N 83%, Mg 16%"}, {"frequency_cm-1": 457, "symmetry": "B3u (∥ a)", "relative_intensity": 43, "raman_active": false, "kinetic_energy": "N 71%, Mg 25%"}, {"frequency_cm-1": 461, "symmetry": "Au", "relative_intensity": null, "raman_active": false, "kinetic_energy": "N 84%"}, {"frequency_cm-1": 467, "symmetry": "B3g", "relative_intensity": null, "raman_active": true, "kinetic_energy": "N 77%, Mg 21%"}, {"frequency_cm-1": 475, "symmetry": "B1g", "relative_intensity": null, "raman_active": true, "kinetic_energy": "N 86%"}, {"frequency_cm-1": 477, "symmetry": "Ag", "relative_intensity": null, "raman_active": true, "kinetic_energy": "N 94%"}, {"frequency_cm-1": 495, "symmetry": "B2u (∥ b)", "relative_intensity": 100, "raman_active": false, "kinetic_energy": "N 55%, Mg 44%"}, {"frequency_cm-1": 496, "symmetry": "B2g", "relative_intensity": null, "raman_active": true, "kinetic_energy": "N 63%, Mg 37%"}, {"frequency_cm-1": 512, "symmetry": "Au", "relative_intensity": null, "raman_active": false, "kinetic_energy": "N 97%"}, {"frequency_cm-1": 519, "symmetry": "B1u (∥ c)", "relative_intensity": 33, "raman_active": false, "kinetic_energy": "N 75%, Mg 18%", "motion": "stretches Ge–N"}, {"frequency_cm-1": 525, "symmetry": "Ag", "relative_intensity": null, "raman_active": true, "kinetic_energy": "N 94%"}, {"frequency_cm-1": 526, "symmetry": "B3g", "relative_intensity": null, "raman_active": true, "kinetic_energy": "N 86%"}, {"frequency_cm-1": 539, "symmetry": "B3u (∥ a)", "relative_intensity": 29, "raman_active": false, "kinetic_energy": "N 93%", "motion": "stretches Ge–N"}, {"frequency_cm-1": 544, "symmetry": "Au", "relative_intensity": null, "raman_active": false, "kinetic_energy": "N 89%", "motion": "stretches Ge–N"}, {"frequency_cm-1": 547, "symmetry": "Ag", "relative_intensity": null, "raman_active": true, "kinetic_energy": "N 87%", "motion": "stretches Ge–N"}, {"frequency_cm-1": 550, "symmetry": "B2g", "relative_intensity": null, "raman_active": true, "kinetic_energy": "N 81%", "motion": "stretches Ge–N"}, {"frequency_cm-1": 556, "symmetry": "B3u (∥ a)", "relative_intensity": 33, "raman_active": false, "kinetic_energy": "N 93%", "motion": "stretches Ge–N"}, {"frequency_cm-1": 559, "symmetry": "B1g", "relative_intensity": null, "raman_active": true, "kinetic_energy": "N 66%, Mg 31%"}, {"frequency_cm-1": 559, "symmetry": "B1u (∥ c)", "relative_intensity": 29, "raman_active": false, "kinetic_energy": "N 68%, Mg 27%"}, {"frequency_cm-1": 561, "symmetry": "B3g", "relative_intensity": null, "raman_active": true, "kinetic_energy": "N 93%", "motion": "stretches Ge–N"}, {"frequency_cm-1": 576, "symmetry": "B2u (∥ b)", "relative_intensity": 1, "raman_active": false, "kinetic_energy": "N 82%", "motion": "stretches Ge–N"}, {"frequency_cm-1": 584, "symmetry": "B3g", "relative_intensity": null, "raman_active": true, "kinetic_energy": "N 85%", "motion": "stretches Ge–N"}, {"frequency_cm-1": 596, "symmetry": "B2g", "relative_intensity": null, "raman_active": true, "kinetic_energy": "N 85%", "motion": "stretches Ge–N"}, {"frequency_cm-1": 605, "symmetry": "B2u (∥ b)", "relative_intensity": 14, "raman_active": false, "kinetic_energy": "N 87%", "motion": "stretches Ge–N"}, {"frequency_cm-1": 626, "symmetry": "B1g", "relative_intensity": null, "raman_active": true, "kinetic_energy": "N 87%", "motion": "stretches Ge–N"}, {"frequency_cm-1": 635, "symmetry": "B3u (∥ a)", "relative_intensity": 0, "raman_active": false, "kinetic_energy": "N 84%", "motion": "stretches Ge–N"}, {"frequency_cm-1": 645, "symmetry": "Ag", "relative_intensity": null, "raman_active": true, "kinetic_energy": "N 100%", "motion": "stretches Ge–N"}, {"frequency_cm-1": 646, "symmetry": "Au", "relative_intensity": null, "raman_active": false, "kinetic_energy": "N 99%", "motion": "stretches Ge–N"}, {"frequency_cm-1": 648, "symmetry": "B1u (∥ c)", "relative_intensity": 0, "raman_active": false, "kinetic_energy": "N 98%", "motion": "stretches Ge–N"}, {"frequency_cm-1": 655, "symmetry": "B1g", "relative_intensity": null, "raman_active": true, "kinetic_energy": "N 91%", "motion": "stretches Ge–N"}]}, "ground_state": {"method": "r²SCAN", "program": "dft", "energy_above_hull_meV_per_atom": 0, "magnetic_order": "none"}, "notes_on_the_results": {"notes": ["The Born charges, as means over directions and each element's atoms, are 2.42 for Sr, 1.46 for Mg, 2.58 for Ge and −2.82 for N. A line's dipole needn't follow from the mean Born charges, since their principal values run from 1.75 to 2.73 for Sr, from 1.11 to 2.14 for Mg and from −3.58 to −2.28 for N."]}, "run_times": {"this_property": ["r²SCAN DFPT Γ-point phonons, permittivity and Born charges with their ground state (36 atoms, 24 k-points, further k-points of its own for the field's response): 5.0 min on 16 vCPUs (AMD EPYC)."]}}